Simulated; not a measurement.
{"formula": "Ni6AuZnN2", "space_group": "Fm-3m", "property": "orbital make-up of the electronic states", "method": {"name": "r²SCAN, with Löwdin's projections of the states", "program": "our DFT code", "known_error": "In our tests on 61 crystals, our DFT code and VASP agreed within 0.05 eV on a centre and 1 point on a share nine times in ten, but another choice of orbitals often changes a share by 10 to 60% of itself, and typically moves a centre by 0.1 eV, or by 0.3 for an early metal's d and 0.7 for a metal's p."}, "notes": ["Our DFT code projects the states on free atoms' orbitals, made orthogonal by Löwdin's method, and our own script averages over energy, so counts and shares are approximate.", "A shell's centre is the mean energy of the middle 80% of its filled states, over all its element's atoms, and its marks are the means around their 10% and 90% points. Its count includes its share of the bonds, so a formally empty shell has one too.", "What a shell has below the lowest energy that is counted, as in the 2s bands of N, O and F, is left out, so its count can be short.", "In our tests against measurement (in arXiv:1505.05245 and arXiv:2007.11150), r²SCAN put the d states of Zn and Cd 1.6 to 3.2 eV too high.", "Energies are from the Fermi level, and states are counted down to −12 eV, or −17 for Zn 3d. A shell may have gaps between its marks, so its centre is a mean and needn't be a level. Weight in a distant band can pull a mark far out, and the centre too.", "Densities of states are of both spins, and are converged to about 5%, except beside narrow peaks and in dips. Those at the Fermi level are averaged over about 0.1 eV, so beside a steep edge they take in its tail.", "The rest of the states lies in shells that aren't named, such as most elements' outer s, or in no orbital, as between the atoms. Most metals' empty p shells aren't projected on, so their neighbours' counts and shares take in part of that weight.", "These states are calculated without spin–orbit coupling, which would split Au 5d."], "caution": "The crystal's structure or ground state is in some doubt; see the notes after the results.", "values": {"filled_shells": {"Ni 3d": {"electrons_per_atom": 8.8, "centre_eV": -1.74, "lower_mark_eV": -4.4, "upper_mark_eV": -0.5}, "Au 5d": {"electrons_per_atom": 9.7, "centre_eV": -4.65, "lower_mark_eV": -5.8, "upper_mark_eV": -1.8}, "Zn 3d": {"electrons_per_atom": 10.0, "centre_eV": -7.3, "lower_mark_eV": -7.5, "upper_mark_eV": -7.0}, "N 2p": {"electrons_per_atom": 4.3, "centre_eV": -6.62, "lower_mark_eV": -8.2, "upper_mark_eV": -2.8}}, "states_at_the_fermi_level_per_eV_per_atom": 0.82, "mean_states_per_eV_per_atom_in_ranges_from_the_fermi_level": {"−1.5 to 0 eV": 1.73, "−0.3 to 0 eV": 1.12, "0 to 0.3 eV": 0.48, "0 to 1.5 eV": 0.28}, "shares_at_the_fermi_level_percent": {"Ni 3d": 78, "N 2p": 11, "Au 5d": 1, "the rest": 10}, "states_at_the_fermi_level_per_eV_per_atom_of_its_element": {"Ni 3d": 1.06, "Au 5d": 0.088, "Zn 3d": 0.003, "N 2p": 0.44}}, "structure": {"cell": {"a": 7.528}, "sites": [["Ni", "24d", 0, 0.25, 0.25], ["Au", "4a", 0, 0, 0], ["Zn", "4b", 0.5, 0.5, 0.5], ["N", "8c", 0.25, 0.25, 0.25]], "relaxed_in": "r²SCAN", "starting_structure": "a calculated one, made by putting other elements into a structure from the Materials Project or the Crystallography Open Database and relaxing it with the learned potential PET-OMat"}, "ground_state": {"method": "r²SCAN", "program": "our DFT code", "energy_above_hull_meV_per_atom": 4, "magnetic_order": "ferromagnetic", "kind_of_order_is_decided_in_this_method": false}, "notes_on_the_results": {"notes": ["Within 1.5 eV of the Fermi level the density of states, per eV and atom and averaged over about 0.1 eV, is highest (2.55) at −0.65 eV. It stays above half of that from −2.08 to −0.38 eV, which reaches beyond those 1.5 eV. Within 1.5 eV of the Fermi level it is lowest (0.13) at +1.10 eV.", "The remaining notes are on the crystal's structure and ground state.", "The magnetic order is undecided, since the lowest states are too close to rank with confidence. DFT often gives a metal weak moments that the real one lacks, so this one's may not be real."]}, "run_times": {"this_property": ["Our DFT code, r²SCAN single point with density of states, 2 runs (10 atoms, 15×15×15 k-mesh for the density of states, spin-polarised): 22 s (8×8×8 k-mesh) and 59 s (12×12×12 k-mesh) on 16 vCPUs (AMD EPYC)."]}}